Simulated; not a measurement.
{"material": "amorphous Ge₂₇Se₇₃", "family": "infrared chalcogenide glasses", "design": {"base": "Se", "second": "Ge", "second_percent": 27, "third": null, "third_percent": 0, "fourth": null, "fourth_percent": 0}, "nominal_atomic_percent": {"Ge": 27.0, "Se": 73.0}, "method": "One cell of this glass, which learned potentials quenched from the melt and DFT then relaxed. One cell's values scatter about the glass's. The melts were cooled under a load, which was chosen to bring six trial glasses near their measured densities. So fast a quench leaves more disorder than a real glass has, and the composition may really crystallise or unmix. VASP then calculated the cells in r²SCAN+rVV10 at one k-point, without spin. A cell counts as relaxed if no force is over 0.15 eV/Å. A learned potential proposes how the ions follow a strain or a field, and directions in which it slides are pinned. That can leave one cell's modulus a fifth too high. The moduli are Voigt's averages, an upper bound. Neighbours are counted within 0.4 Å of the sum of their covalent radii but not across four-membered rings, and their means are over the atoms. The mean bond length averages each kind of bond's median. The formation energy is from the elements' crystals and molecules, whose runs had their own cutoff and k-meshes, with no correction. The electrons' responses are plain r²SCAN's. The spectrum is of independent electrons on a finer mesh, with the empty bands raised by HSE06's shift. Tauc's line is fitted where α is 100,000 to 400,000 per cm. The index is at 1550 nm, from that spectrum alone. The index leaves out the defects' absorption, below the Tauc gap or under 0.25 eV in r²SCAN. A nearly gapless cell's index can be a fifth from the others'.", "check_against_measurements": {"summary": "Against measurements on chalcogenide films and glasses, this method's mean error, and its root-mean-square error in a change, were: density 3% low and 4% (32 cases, and 1 with no value); Young's modulus 14% low and 20% (32 cases); index 7% high and 11% (18 cases); dielectric constant κ 4% high and 24% (8 cases, and 2 with no value); Tauc gap 22% low and 29% (27 cases). Over amorphous materials of all sorts, they were 1% high and 2% for 50 bond lengths, and 1% high and 13% for 53 coordination numbers. Between like materials the Tauc gap did no better than predicting no change. There were too few cases to judge dielectric constant κ. No formation energy or thermal conductivity was compared.", "properties": {"density": {"bar": "met", "least_change_taken_as_resolved": "10%"}, "Young's modulus": {"bar": "missed, with an error in a change of 20%, against a bar of 13% and 44% for predicting no change", "least_change_taken_as_resolved": "22%"}, "refractive index": {"bar": "missed, with an error in a change of 11%, against a bar of 3.5% and 22% for predicting no change", "least_change_taken_as_resolved": "13%"}, "mean bond length": {"bar": "missed, with an error in a change of 2.7% among films, against a bar of 2% and 22% for predicting no change", "least_change_taken_as_resolved": "4%"}, "mean coordination number": {"bar": "missed, with an error in a change of 13% (15% among films), against a bar of 10% and 69% for predicting no change", "least_change_taken_as_resolved": "17%"}}, "failed": {"Tauc gap, between like materials": "an error in a change of 29%, against a bar of 9% and 24% for predicting no change"}}, "atoms_in_the_cell": {"Ge": 27, "Se": 73}, "density_g_per_cm3": 4.068, "youngs_modulus_gpa": 13.437, "mean_coordination": 2.54, "mean_bond_length_angstrom": 2.374, "formation_energy_ev_per_atom": -0.17, "bulk_modulus_gpa": 9.071, "shear_modulus_gpa": 5.361, "failures": [], "structure_from_the_learned_potential": {"cubic_cell_side_angstrom": 14.727, "positions_angstrom": {"Ge": [[8.738, 7.825, 13.061], [5.936, 7.806, 5.94], [4.698, 5.984, 14.486], [0.609, 2.16, 12.105], [14.113, 5.517, 9.098], [6.373, 10.417, 12.585], [10.818, 6.204, 10.259], [11.088, 11.573, 5.446], [4.324, 12.792, 11.208], [4.277, 8.266, 2.694], [9.847, 3.398, 4.461], [3.173, 14.088, 8.71], [10.35, 14.015, 10.353], [2.501, 4.128, 13.47], [6.492, 1.975, 1.178], [13.761, 9.53, 4.323], [2.582, 8.8, 5.036], [7.66, 13.562, 11.421], [12.891, 12.364, 8.516], [13.446, 8.516, 11.092], [14.723, 14.689, 0.369], [14.512, 11.106, 1.185], [6.227, 13.799, 2.193], [11.678, 9.097, 14.255], [13.917, 1.789, 2.686], [7.77, 10.752, 5.529], [11.032, 5.004, 6.818]], "Se": [[13.228, 5.905, 6.898], [6.615, 8.089, 12.083], [1.361, 4.178, 9.111], [2.17, 13.698, 10.857], [4.574, 0.755, 1.827], [3.274, 10.311, 3.342], [7.085, 3.07, 8.167], [14.63, 10.791, 8.912], [5.044, 12.641, 8.956], [12.477, 4.524, 10.474], [0.509, 8.977, 6.101], [9.976, 9.818, 12.772], [5.697, 11.927, 5.442], [2.748, 14.603, 5.145], [11.528, 8.374, 9.69], [1.72, 13.471, 6.91], [10.571, 2.607, 2.335], [11.771, 9.29, 5.589], [12.787, 13.038, 6.244], [12.613, 3.69, 2.048], [10.976, 11.79, 9.764], [6.932, 5.075, 14.503], [14.277, 1.75, 5.068], [6.797, 13.778, 4.525], [5.962, 4.162, 9.78], [7.809, 8.805, 6.927], [10.381, 12.042, 3.24], [10.141, 5.738, 4.727], [7.527, 11.287, 10.723], [8.277, 14.623, 9.394], [9.639, 5.778, 12.282], [8.473, 7.683, 0.696], [1.836, 2.047, 5.25], [2.782, 6.785, 3.78], [9.658, 13.936, 12.637], [0.495, 7.403, 10.001], [12.85, 14.556, 1.821], [6.303, 2.936, 13.724], [7.409, 11.184, 14.615], [4.041, 10.763, 12.388], [3.716, 1.684, 8.679], [2.886, 1.916, 12.73], [12.513, 11.29, 14.635], [10.928, 2.643, 6.435], [14.317, 10.72, 11.249], [4.575, 5.741, 8.472], [1.218, 1.671, 1.47], [6.445, 7.931, 3.612], [8.702, 10.378, 3.338], [5.502, 11.771, 1.164], [0.407, 2.121, 9.674], [4.116, 9.059, 6.828], [13.159, 7.55, 13.22], [3.223, 4.569, 0.966], [13.703, 8.001, 2.456], [9.248, 12.028, 6.826], [5.353, 1.75, 7.029], [14.25, 11.684, 3.488], [13.774, 14.13, 9.8], [10.766, 7.824, 1.35], [1.314, 12.675, 0.261], [0.683, 8.904, 1.134], [11.944, 0.862, 9.653], [6.983, 3.838, 2.614], [0.196, 4.314, 13.037], [9.411, 5.689, 8.421], [13.817, 0.549, 12.981], [5.696, 14.287, 12.475], [4.52, 8.284, 0.352], [5.513, 5.501, 6.378], [3.761, 5.788, 12.32], [7.602, 2.597, 4.538], [8.077, 0.195, 1.208]]}}, "structure_relaxed_by_dft": {"cubic_cell_side_angstrom": 14.665, "positions_angstrom": {"Ge": [[8.729, 7.76, 13.016], [5.912, 7.752, 5.935], [4.684, 5.951, 14.386], [0.557, 2.141, 12.007], [14.043, 5.51, 9.034], [6.378, 10.361, 12.557], [10.78, 6.173, 10.218], [11.045, 11.577, 5.385], [4.303, 12.735, 11.218], [4.292, 8.246, 2.656], [9.74, 3.339, 4.444], [3.153, 14.055, 8.724], [10.331, 13.926, 10.34], [2.466, 4.109, 13.369], [6.448, 1.955, 1.109], [13.715, 9.501, 4.294], [2.582, 8.786, 4.991], [7.644, 13.5, 11.438], [12.871, 12.295, 8.45], [13.401, 8.505, 11.066], [0.022, 14.637, 0.381], [14.495, 11.07, 1.146], [6.188, 13.734, 2.191], [11.648, 9.098, 14.201], [13.846, 1.825, 2.676], [7.699, 10.719, 5.527], [10.934, 4.998, 6.791]], "Se": [[13.126, 5.914, 6.848], [6.605, 8.035, 12.031], [1.34, 4.16, 9.006], [2.126, 13.598, 10.869], [4.529, 0.76, 1.817], [3.251, 10.294, 3.271], [7.1, 3.057, 8.243], [14.588, 10.693, 8.869], [5.046, 12.629, 8.962], [12.416, 4.457, 10.373], [0.518, 8.935, 6.075], [9.938, 9.773, 12.705], [5.62, 11.903, 5.474], [2.729, 14.544, 5.14], [11.498, 8.328, 9.631], [1.709, 13.423, 6.916], [10.513, 2.499, 2.351], [11.7, 9.282, 5.521], [12.746, 13.037, 6.198], [12.496, 3.672, 1.987], [10.941, 11.716, 9.684], [6.901, 5.012, 14.347], [14.214, 1.881, 5.057], [6.695, 13.759, 4.536], [5.942, 4.16, 9.809], [7.789, 8.774, 6.921], [10.291, 12.039, 3.189], [10.037, 5.692, 4.689], [7.492, 11.242, 10.669], [8.254, 14.582, 9.415], [9.638, 5.722, 12.249], [8.485, 7.611, 0.711], [1.852, 2.072, 5.203], [2.784, 6.767, 3.733], [9.665, 13.821, 12.64], [0.506, 7.357, 10.003], [12.805, 14.489, 1.826], [6.253, 2.866, 13.574], [7.421, 11.083, 14.603], [4.041, 10.692, 12.391], [3.675, 1.708, 8.626], [2.844, 1.893, 12.61], [12.52, 11.295, 14.508], [10.798, 2.622, 6.459], [14.251, 10.715, 11.21], [4.503, 5.713, 8.464], [1.232, 1.697, 1.482], [6.446, 7.894, 3.602], [8.661, 10.335, 3.345], [5.533, 11.632, 1.245], [0.355, 2.111, 9.563], [4.119, 9.082, 6.774], [13.091, 7.507, 13.183], [3.211, 4.54, 0.931], [13.685, 7.95, 2.43], [9.203, 12.02, 6.78], [5.383, 1.697, 7.061], [14.213, 11.646, 3.452], [13.747, 14.016, 9.806], [10.779, 7.816, 1.369], [1.387, 12.655, 0.272], [0.73, 8.863, 1.126], [11.942, 0.84, 9.667], [6.949, 3.849, 2.512], [0.167, 4.307, 12.92], [9.33, 5.68, 8.415], [13.699, 0.572, 12.965], [5.691, 14.181, 12.552], [4.583, 8.251, 0.318], [5.431, 5.461, 6.374], [3.722, 5.782, 12.226], [7.481, 2.593, 4.473], [8.023, 0.155, 1.136]]}}, "run_times": ["melt and quench on a learned NEP in LAMMPS, and an anneal on PET-MAD-S 1.6, 6 runs (100 atoms): 756 to 810 s each on 4 vCPUs (AMD EPYC, Intel Xeon).", "r²SCAN+rVV10 relaxation in VASP, 6 runs (100 atoms): 324 to 1,187 s each on 16 vCPUs (AMD EPYC, Intel Xeon).", "r²SCAN response to a field in VASP, 4 runs (100 atoms): 1,143 to 2,182 s each on 16 vCPUs (AMD EPYC, Intel Xeon).", "r²SCAN+rVV10 force constants in VASP, 4 runs (100 atoms): 451 to 739 s each on 16 vCPUs (AMD EPYC, Intel Xeon).", "r²SCAN+rVV10 elastic constants in VASP, 6 runs (100 atoms): 774 to 1,617 s each on 16 vCPUs (AMD EPYC, Intel Xeon).", "HSE06 levels in VASP, 4 runs (100 atoms): 149 to 304 s each on 16 vCPUs (AMD EPYC, Intel Xeon).", "r²SCAN optical spectrum in VASP, 4 runs (100 atoms): 479 to 614 s each on 16 vCPUs (AMD EPYC, Intel Xeon)."]}